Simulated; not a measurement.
{"formula": "Ag2ZrF7", "space_group": "C2/c", "property": "effective masses", "method": {"name": "r²SCAN without spin–orbit coupling or phonons, as the bare bands' conductivity masses, averaged over each edge's carriers at 300 K", "program": "The DFT code and BoltzTraP2 26.3.1", "known_error": "We have no test on magnets or on bands as narrow as its electrons' and holes', whose masses depend strongly on the functional, and whose real carriers often hop as small polarons."}, "notes": ["A carrier's mass is the harmonic mean over directions.", "The distance to the next band is the least at one k-point, among the states within 0.1 eV of the edge.", "A density-of-states mass is that of one band with both spins which would hold as many carriers.", "The moments are held in their order, which a real crystal may have lost at 300 K. Another order, even of nearly the same energy, can halve or double a heavy mass.", "Coordinates of k are in the reciprocal axes of the conventional cell.", "The remaining notes are on the crystal's structure and ground state.", "r²SCAN can choose the wrong magnetic order, or give one to a crystal that really has none."], "caution": "Some of these results are doubtful; see the notes after them.", "structure": {"cell": {"a": 11.917, "b": 6.282, "c": 7.421, "beta": 120.16}, "sites": [["Ag", "8f", 0.1642, -0.004, 0.228], ["Zr", "4e", 0, 0.5062, 0.25], ["F", "4e", 0, 0.8852, 0.25], ["F", "8f", 0.076, 0.3576, 0.0548], ["F", "8f", 0.1218, 0.2631, 0.4207], ["F", "8f", 0.1845, 0.3681, 0.8259]], "relaxed_in": "r²SCAN", "starting_structure": "a calculated one from the Alexandria database"}, "values": {"electron_mass_mₑ": 4.4, "electron_masses_by_direction_mₑ": {"along a": 1.8, "along b": 11, "normal to the ab plane": 29}, "electron_density_of_states_mass_mₑ": 3.8, "effective_density_of_conduction_states_at_300_K_per_cm3": 1.8e+20, "conduction_bottom_at": "Γ", "distance_to_the_next_conduction_band_of_its_spin_eV": 0.0, "distance_to_the_conduction_bottom_of_the_other_spin_eV": 3.55, "hole_mass_mₑ": 7.4, "hole_masses_by_direction_mₑ": {"at 2° from a": 4.3, "along b": 8.0, "at 2° from the normal to the ab plane": 23}, "hole_density_of_states_mass_mₑ": 4.4, "effective_density_of_valence_states_at_300_K_per_cm3": 2.3e+20, "valence_top_at": "zone-boundary point k = (1, 0, 0)", "distance_to_the_next_valence_band_of_its_spin_eV": 0.0, "distance_to_the_valence_top_of_the_other_spin_eV": 0.14}, "ground_state": {"method": "r²SCAN", "program": "dft", "energy_above_hull_meV_per_atom": 16, "magnetic_order": "ferromagnetic", "kind_of_order_is_decided_in_this_method": false}, "notes_on_the_results": {"notes": ["The gap of these bands, 0.34 eV, is well under HSE06's, 0.76, so their edges may be other states than the real ones, or have other shapes.", "The remaining notes are on the crystal's structure and ground state.", "The magnetic order is undecided, since the lowest states are too close to rank with confidence.", "The gap depends on the order: in r²SCAN and on the same k-points, another state, with opposed spins and no net moment, has a gap that is 0.12 eV wider.", "Without a U, the gap in r²SCAN of a compound with moments on an open d shell can be several times too narrow."]}, "run_times": {"this_property": ["r²SCAN single point with band energies, 5 runs (20 atoms, 180 k-points, spin-polarised): from 27 s (bands at 100 k-points) to 49 s (bands at 299 k-points) on 16 vCPUs (AMD EPYC), summing to 3.3 min.", "BoltzTraP2, band interpolation and Boltzmann transport (20 atoms, 6 bands, 431 irreducible k-points): 7 s on 4 vCPUs (Intel Xeon).", "Together these used 53 vCPU-minutes."]}}